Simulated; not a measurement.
{"material": "amorphous Al₀.₉Ge₀.₁O₁.₅₅ on SiGe₃", "family": "amorphous insulators on silicon, germanium and other cubic channels", "design": {"channel": "SiGe3", "host": "Al", "guest": "Ge", "share": 0.1, "nitrogen": 0}, "what": "one periodic stack of amorphous Al₀.₉Ge₀.₁O₁.₅₅ and SiGe₃(001), with two interfaces", "formula": "Al52Ge70O106Si24", "method": "A stack is periodic, with two abrupt interfaces on SiGe₃(001), and has no native oxide, interlayer, hydrogen or fixed charge. The insulator has just enough extra anions to take the electrons of the faces' cut bonds. The channel is an unstrained, ordered cell of eight atoms, and not a random alloy. The insulator was melted and quenched between the faces by the learned potential PET-MAD, with every mass set to 25 u, under restraints that keep the channel whole, its back bonds free of anions, the anions apart and the film unpolarised. Then r²SCAN relaxed it for up to about eight steps at one k-point, with the channel's inner planes held, and lined up the two sides by the potentials at their atoms. The insulator's edges are medians over 6 cells of the glass alone, which PET-MAD quenched and r²SCAN relaxed. They are from PBE0 with 1/ε∞ of exact exchange, in one snapshot of PET-MAD's zero-point and 300 K vibrations. The channel's edges are HSE06's at r²SCAN's lattice, with the valence edge raised as spin–orbit coupling raises r²SCAN's. The code is our DFT code, but for the channel's lattice and spin–orbit shift and the glass's ε∞, which are VASP's.", "check_against_measurements": {"summary": "This method failed its check, against internal photoemission from one group on 12 channels and photoemission from seven groups on silicon. Between channels, a change in the insulator's conduction edge over the channel's valence edge was 0.68 eV off (root mean square), where 0.5 was allowed and predicting no change gives 0.70. A change of insulator was 0.69 eV off for electrons, against 0.64, and 0.87 for holes, against 0.92. Without silica, both were about twice as far off as predicting no change. Against internal photoemission, the conduction edges of insulators other than silica lay 0.5 eV too low on silicon, on average, and 0.5 eV too high on germanium. Barriers for holes were 0.7 eV too high on average, and Al₂O₃'s and HfO₂'s on silicon 0.9 to 2.3 eV too high. Nine of the alloy channels weren't compared, SiGe among them. The channel's gap, which the barrier for electrons subtracts, is unchecked, as are the density, the permittivity and the bonds.", "properties": {}}, "caveats": ["The potential feels no long-range field, and it sets where the ions near the interface end up, and so the interface's dipole. Melting eight pairs again in r²SCAN moved their mean barriers by up to 0.7 eV, and the standard errors leave that out.", "A stack has a gap if r²SCAN gives it over 0.3 eV at its one k-point. The others are averaged in, and the mean is unsound if they are the majority.", "By our own rule, a cell is partly crystallised if its cations' strongest Bragg peak is over half a perfect crystal's. Glassy ones have 0.15 to 0.4 of it, and some lie between.", "The hybrid's gaps of these glasses can miss those of real films by about 2 eV either way. Silica's is 9.9 eV against a measured 8.9 (Afanas'ev and Stesmans, 2000)."], "this_stack": {"electron_barrier_ev": 1.667, "hole_barrier_ev": 4.525, "r2scan_gap_at_one_k_point_ev": 1.127}, "mean_of_all_stacks": {"electron_barrier_ev": 2.319, "hole_barrier_ev": 3.873, "percent_with_a_gap": 70.0}, "partly_crystallised": false, "strongest_bragg_peak_of_the_cations": 0.266, "mean_atom_of_the_channel_faces": {"bonds_to_insulator_anions": 2.062, "bonds_to_insulator_cations": 0.062, "bonds_along_the_face": 0.0, "share_with_under_four_bonds": 0.0}, "largest_force_left_ev_angstrom": 0.058, "quench_ps": 14.4, "structure_from_learned_potential": {"lattice_angstrom": [[11.229, 0.0, 0.0], [0.0, 11.229, 0.0], [0.0, 0.0, 32.142]], "sites_fractional": [["Ge", 0.0046, 0.9963, 0.433], ["Ge", 0.2407, 0.2456, 0.423], ["Ge", 0.0268, 0.5291, 0.4387], ["Ge", 0.2333, 0.7529, 0.4338], ["Ge", 0.551, 0.0205, 0.4425], ["Ge", 0.7517, 0.2448, 0.4381], ["Ge", 0.4924, 0.5249, 0.4341], ["Ge", 0.7875, 0.7878, 0.4353], ["Ge", 0.3922, 0.1151, 0.395], ["Ge", 0.3762, 0.6453, 0.389], ["Ge", 0.8781, 0.1298, 0.3917], ["Ge", 0.8765, 0.6283, 0.3944], ["Si", 0.1306, 0.3954, 0.3892], ["Si", 0.1294, 0.8835, 0.3878], ["Si", 0.633, 0.3894, 0.3974], ["Si", 0.6449, 0.8916, 0.391], ["Si", 0.2581, 0.0032, 0.3491], ["Si", 0.2567, 0.5114, 0.348], ["Si", 0.758, 0.0087, 0.3474], ["Si", 0.753, 0.5019, 0.3514], ["Ge", 0.0047, 0.2594, 0.35], ["Ge", 0.0026, 0.752, 0.3492], ["Ge", 0.5086, 0.2577, 0.3526], ["Ge", 0.5123, 0.7657, 0.3497], ["Ge", 0.1264, 0.1236, 0.3057], ["Ge", 0.3736, 0.3764, 0.3057], ["Ge", 0.1264, 0.6236, 0.3057], ["Ge", 0.3736, 0.8764, 0.3057], ["Ge", 0.6264, 0.1236, 0.3057], ["Ge", 0.8736, 0.3764, 0.3057], ["Ge", 0.6264, 0.6236, 0.3057], ["Ge", 0.8736, 0.8764, 0.3057], ["Ge", 0.0014, 0.9986, 0.261], ["Ge", 0.2486, 0.2514, 0.261], ["Ge", 0.0014, 0.4986, 0.261], ["Ge", 0.2486, 0.7514, 0.261], ["Ge", 0.5014, 0.9986, 0.261], ["Ge", 0.7486, 0.2514, 0.261], ["Ge", 0.5014, 0.4986, 0.261], ["Ge", 0.7486, 0.7514, 0.261], ["Ge", 0.3736, 0.1236, 0.2174], ["Ge", 0.3736, 0.6236, 0.2174], ["Ge", 0.8736, 0.1236, 0.2174], ["Ge", 0.8736, 0.6236, 0.2174], ["Si", 0.1264, 0.3764, 0.2174], ["Si", 0.1264, 0.8764, 0.2174], ["Si", 0.6264, 0.3764, 0.2174], ["Si", 0.6264, 0.8764, 0.2174], ["Si", 0.2486, 0.9986, 0.1747], ["Si", 0.2486, 0.4986, 0.1747], ["Si", 0.7486, 0.9986, 0.1747], ["Si", 0.7486, 0.4986, 0.1747], ["Ge", 0.0014, 0.2514, 0.1747], ["Ge", 0.0014, 0.7514, 0.1747], ["Ge", 0.5014, 0.2514, 0.1747], ["Ge", 0.5014, 0.7514, 0.1747], ["Ge", 0.1264, 0.1236, 0.131], ["Ge", 0.3736, 0.3764, 0.131], ["Ge", 0.1264, 0.6236, 0.131], ["Ge", 0.3736, 0.8764, 0.131], ["Ge", 0.6264, 0.1236, 0.131], ["Ge", 0.8736, 0.3764, 0.131], ["Ge", 0.6264, 0.6236, 0.131], ["Ge", 0.8736, 0.8764, 0.131], ["Ge", 0.0072, 0.9949, 0.0838], ["Ge", 0.2487, 0.253, 0.0852], ["Ge", 0.0055, 0.4927, 0.0836], ["Ge", 0.2523, 0.7498, 0.0849], ["Ge", 0.5077, 0.9962, 0.0837], ["Ge", 0.7538, 0.2473, 0.0844], ["Ge", 0.5046, 0.4959, 0.0909], ["Ge", 0.7553, 0.7483, 0.0857], ["Ge", 0.3709, 0.1217, 0.0423], ["Ge", 0.3864, 0.6171, 0.0476], ["Ge", 0.8819, 0.123, 0.0389], ["Ge", 0.8682, 0.6084, 0.0411], ["Si", 0.1379, 0.3793, 0.037], ["Si", 0.1362, 0.8711, 0.0378], ["Si", 0.6295, 0.3873, 0.0469], ["Si", 0.6485, 0.8831, 0.0403], ["Si", 0.2323, 0.0255, 0.9963], ["Si", 0.2857, 0.4953, 0.999], ["Si", 0.802, 0.9724, 0.993], ["Si", 0.7153, 0.5174, 0.9965], ["Ge", 0.0222, 0.2357, 0.9937], ["Ge", 0.9926, 0.7405, 0.0005], ["Ge", 0.4992, 0.2669, 0.006], ["Ge", 0.527, 0.7352, 0.0082], ["O", 0.5296, 0.819, 0.8393], ["Al", 0.2977, 0.6773, 0.7771], ["O", 0.1398, 0.942, 0.5617], ["O", 0.4251, 0.9052, 0.692], ["Al", 0.1215, 0.1647, 0.4907], ["O", 0.1271, 0.1167, 0.983], ["O", 0.5486, 0.3931, 0.9051], ["Al", 0.573, 0.7521, 0.4941], ["O", 0.623, 0.6285, 0.6752], ["Al", 0.9265, 0.1838, 0.6329], ["Ge", 0.7839, 0.1141, 0.7596], ["O", 0.512, 0.969, 0.7741], ["O", 0.2337, 0.5063, 0.5206], ["O", 0.0677, 0.745, 0.533], ["Al", 0.3763, 0.8578, 0.9292], ["Al", 0.4883, 0.3403, 0.6409], ["O", 0.0627, 0.2666, 0.5262], ["Al", 0.1386, 0.8756, 0.5114], ["Al", 0.4871, 0.5962, 0.6462], ["O", 0.8032, 0.0193, 0.9458], ["Al", 0.3446, 0.0833, 0.9067], ["Al", 0.9199, 0.2377, 0.8958], ["O", 0.4062, 0.712, 0.905], ["Al", 0.1564, 0.4443, 0.7481], ["Al", 0.2827, 0.2459, 0.7134], ["O", 0.2522, 0.0341, 0.6454], ["O", 0.3386, 0.6207, 0.8262], ["O", 0.9598, 0.3459, 0.8531], ["Al", 0.7051, 0.2231, 0.8408], ["O", 0.5915, 0.519, 0.7603], ["Al", 0.7679, 0.3314, 0.6824], ["O", 0.1022, 0.165, 0.4352], ["Al", 0.182, 0.6408, 0.6144], ["Ge", 0.5908, 0.4636, 0.8102], ["Al", 0.5416, 0.88, 0.6532], ["O", 0.4921, 0.3436, 0.8149], ["O", 0.3802, 0.9267, 0.5765], ["O", 0.2566, 0.9514, 0.7794], ["O", 0.0192, 0.3332, 0.758], ["O", 0.6736, 0.7454, 0.7637], ["Al", 0.9912, 0.6782, 0.8995], ["O", 0.9819, 0.2733, 0.9427], ["Al", 0.4204, 0.2154, 0.5521], ["Al", 0.9163, 0.4831, 0.606], ["Al", 0.0843, 0.3323, 0.8178], ["Al", 0.7665, 0.9532, 0.6035], ["O", 0.8323, 0.2255, 0.7209], ["O", 0.8933, 0.8853, 0.588], ["Al", 0.0973, 0.5849, 0.5306], ["O", 0.9818, 0.8467, 0.8923], ["O", 0.5386, 0.9122, 0.4832], ["Al", 0.2241, 0.52, 0.8493], ["O", 0.4566, 0.4663, 0.6828], ["O", 0.0368, 0.5489, 0.7309], ["Al", 0.8616, 0.9589, 0.899], ["O", 0.47, 0.4822, 0.6073], ["O", 0.4076, 0.3661, 0.5352], ["O", 0.2305, 0.3595, 0.8414], ["Al", 0.5481, 0.8162, 0.7855], ["O", 0.7537, 0.9637, 0.7415], ["Al", 0.4664, 0.677, 0.8571], ["O", 0.8782, 0.4038, 0.5627], ["Al", 0.256, 0.6534, 0.9171], ["O", 0.1071, 0.1753, 0.8153], ["Ge", 0.4006, 0.3784, 0.9175], ["Al", 0.9755, 0.0828, 0.8201], ["O", 0.7211, 0.7373, 0.4805], ["O", 0.2801, 0.5584, 0.7421], ["O", 0.1361, 0.6215, 0.8804], ["Al", 0.8611, 0.4757, 0.8416], ["O", 0.2756, 0.3281, 0.7619], ["O", 0.0631, 0.5564, 0.5867], ["O", 0.5102, 0.2339, 0.5969], ["O", 0.6238, 0.6238, 0.9828], ["O", 0.64, 0.1803, 0.7691], ["O", 0.5042, 0.6214, 0.477], ["O", 0.7593, 0.2516, 0.8933], ["O", 0.8884, 0.5917, 0.8742], ["Al", 0.1261, 0.9065, 0.8789], ["Al", 0.9973, 0.1833, 0.7255], ["O", 0.9531, 0.0723, 0.7629], ["Al", 0.3442, 0.3028, 0.8098], ["Ge", 0.3775, 0.9431, 0.7432], ["O", 0.8869, 0.8572, 0.991], ["O", 0.8889, 0.3404, 0.6462], ["Al", 0.9155, 0.4556, 0.7445], ["O", 0.585, 0.2216, 0.9636], ["Al", 0.3135, 0.3975, 0.4938], ["O", 0.6989, 0.8498, 0.6426], ["O", 0.2404, 0.5934, 0.9669], ["O", 0.001, 0.4966, 0.4941], ["O", 0.6534, 0.1328, 0.4583], ["O", 0.5276, 0.7883, 0.5445], ["O", 0.0772, 0.9501, 0.8221], ["O", 0.2584, 0.8313, 0.4805], ["Al", 0.1257, 0.0315, 0.6823], ["O", 0.4101, 0.7762, 0.7612], ["O", 0.365, 0.1462, 0.811], ["O", 0.5918, 0.1055, 0.8445], ["O", 0.7843, 0.4617, 0.7147], ["O", 0.1516, 0.7317, 0.782], ["O", 0.3531, 0.2347, 0.9073], ["O", 0.3718, 0.0994, 0.7251], ["O", 0.6368, 0.004, 0.5764], ["Al", 0.3967, 0.0786, 0.6699], ["O", 0.786, 0.1085, 0.6215], ["O", 0.8244, 0.1503, 0.8141], ["O", 0.1173, 0.5021, 0.8034], ["O", 0.2701, 0.1603, 0.5654], ["O", 0.736, 0.9219, 0.8719], ["Al", 0.409, 0.7695, 0.5792], ["O", 0.1189, 0.9123, 0.7159], ["O", 0.3182, 0.4972, 0.8966], ["O", 0.5791, 0.5806, 0.8442], ["O", 0.5371, 0.0404, 0.6476], ["O", 0.0531, 0.1851, 0.6043], ["Al", 0.6649, 0.322, 0.9317], ["Al", 0.2529, 0.0163, 0.5894], ["Al", 0.022, 0.6359, 0.7784], ["O", 0.9799, 0.0983, 0.676], ["O", 0.1515, 0.1628, 0.7145], ["O", 0.7484, 0.428, 0.9592], ["Al", 0.6853, 0.5943, 0.726], ["O", 0.4797, 0.75, 0.6281], ["O", 0.9093, 0.8761, 0.4522], ["Al", 0.1534, 0.2679, 0.5776], ["Al", 0.5167, 0.9646, 0.5409], ["Al", 0.6271, 0.1428, 0.617], ["Al", 0.5882, 0.9537, 0.8675], ["O", 0.9459, 0.7892, 0.7714], ["Ge", 0.308, 0.5028, 0.6915], ["O", 0.2537, 0.2549, 0.4801], ["O", 0.3075, 0.6475, 0.5769], ["Al", 0.7566, 0.7014, 0.6536], ["O", 0.8885, 0.5391, 0.7908], ["O", 0.0765, 0.0085, 0.4867], ["O", 0.9476, 0.0862, 0.8773], ["O", 0.4711, 0.1024, 0.5216], ["O", 0.4375, 0.8226, 0.9765], ["O", 0.812, 0.7082, 0.7065], ["Al", 0.2245, 0.0648, 0.8181], ["O", 0.3043, 0.0029, 0.9527], ["O", 0.3815, 0.394, 0.9752], ["O", 0.8451, 0.3028, 0.4765], ["O", 0.3822, 0.2417, 0.6681], ["O", 0.1316, 0.6414, 0.4527], ["Ge", 0.8092, 0.818, 0.7465], ["O", 0.7257, 0.3864, 0.8268], ["O", 0.2918, 0.6114, 0.6545], ["O", 0.2355, 0.3891, 0.5953], ["O", 0.0105, 0.6725, 0.9526], ["Al", 0.0337, 0.8307, 0.5825], ["Al", 0.1007, 0.8799, 0.7684], ["Al", 0.3411, 0.4793, 0.5706], ["O", 0.8345, 0.6009, 0.625], ["O", 0.6375, 0.2877, 0.6565], ["Al", 0.9333, 0.3603, 0.5163], ["O", 0.2215, 0.8191, 0.9121], ["O", 0.3794, 0.4196, 0.446], ["O", 0.2025, 0.3897, 0.6949], ["Al", 0.518, 0.1165, 0.7955], ["O", 0.2311, 0.029, 0.8723], ["O", 0.4592, 0.9713, 0.8993], ["O", 0.1169, 0.7751, 0.6227]]}, "structure_after_r2scan": {"lattice_angstrom": [[11.229, 0.0, 0.0], [0.0, 11.229, 0.0], [0.0, 0.0, 32.142]], "sites_fractional": [["Ge", 0.9948, 0.9868, 0.4323], ["Ge", 0.2307, 0.2337, 0.4236], ["Ge", 0.0188, 0.5195, 0.4378], ["Ge", 0.223, 0.7429, 0.4359], ["Ge", 0.5408, 0.0095, 0.4421], ["Ge", 0.7364, 0.2329, 0.4377], ["Ge", 0.484, 0.513, 0.4344], ["Ge", 0.7791, 0.7796, 0.4371], ["Ge", 0.3846, 0.1087, 0.3958], ["Ge", 0.3701, 0.6385, 0.3906], ["Ge", 0.8688, 0.1228, 0.3922], ["Ge", 0.8691, 0.6221, 0.3953], ["Si", 0.1267, 0.3869, 0.3898], ["Si", 0.1249, 0.8762, 0.3891], ["Si", 0.6256, 0.3818, 0.3976], ["Si", 0.6401, 0.8841, 0.3919], ["Si", 0.2531, 0.9975, 0.3494], ["Si", 0.2516, 0.5069, 0.3482], ["Si", 0.7519, 0.0023, 0.3472], ["Si", 0.7475, 0.4965, 0.3512], ["Ge", 0.9988, 0.253, 0.3501], ["Ge", 0.9979, 0.7469, 0.3495], ["Ge", 0.503, 0.2519, 0.3526], ["Ge", 0.5066, 0.7601, 0.35], ["Ge", 0.1264, 0.1236, 0.3057], ["Ge", 0.3736, 0.3764, 0.3057], ["Ge", 0.1264, 0.6236, 0.3057], ["Ge", 0.3736, 0.8764, 0.3057], ["Ge", 0.6264, 0.1236, 0.3057], ["Ge", 0.8736, 0.3764, 0.3057], ["Ge", 0.6264, 0.6236, 0.3057], ["Ge", 0.8736, 0.8764, 0.3057], ["Ge", 0.0014, 0.9986, 0.261], ["Ge", 0.2486, 0.2514, 0.261], ["Ge", 0.0014, 0.4986, 0.261], ["Ge", 0.2486, 0.7514, 0.261], ["Ge", 0.5014, 0.9986, 0.261], ["Ge", 0.7486, 0.2514, 0.261], ["Ge", 0.5014, 0.4986, 0.261], ["Ge", 0.7486, 0.7514, 0.261], ["Ge", 0.3736, 0.1236, 0.2174], ["Ge", 0.3736, 0.6236, 0.2174], ["Ge", 0.8736, 0.1236, 0.2174], ["Ge", 0.8736, 0.6236, 0.2174], ["Si", 0.1264, 0.3764, 0.2174], ["Si", 0.1264, 0.8764, 0.2174], ["Si", 0.6264, 0.3764, 0.2174], ["Si", 0.6264, 0.8764, 0.2174], ["Si", 0.2486, 0.9986, 0.1747], ["Si", 0.2486, 0.4986, 0.1747], ["Si", 0.7486, 0.9986, 0.1747], ["Si", 0.7486, 0.4986, 0.1747], ["Ge", 0.0014, 0.2514, 0.1747], ["Ge", 0.0014, 0.7514, 0.1747], ["Ge", 0.5014, 0.2514, 0.1747], ["Ge", 0.5014, 0.7514, 0.1747], ["Ge", 0.1264, 0.1236, 0.131], ["Ge", 0.3736, 0.3764, 0.131], ["Ge", 0.1264, 0.6236, 0.131], ["Ge", 0.3736, 0.8764, 0.131], ["Ge", 0.6264, 0.1236, 0.131], ["Ge", 0.8736, 0.3764, 0.131], ["Ge", 0.6264, 0.6236, 0.131], ["Ge", 0.8736, 0.8764, 0.131], ["Ge", 0.0032, 0.9959, 0.084], ["Ge", 0.2461, 0.2525, 0.0856], ["Ge", 0.0013, 0.4936, 0.0845], ["Ge", 0.2503, 0.75, 0.0857], ["Ge", 0.5053, 0.9961, 0.0847], ["Ge", 0.7506, 0.2484, 0.0853], ["Ge", 0.5005, 0.499, 0.0913], ["Ge", 0.7524, 0.7478, 0.086], ["Ge", 0.3633, 0.1151, 0.0428], ["Ge", 0.3788, 0.6154, 0.0469], ["Ge", 0.8712, 0.1202, 0.0391], ["Ge", 0.8604, 0.6041, 0.0412], ["Si", 0.1282, 0.3761, 0.0379], ["Si", 0.1284, 0.8663, 0.0387], ["Si", 0.6219, 0.3849, 0.048], ["Si", 0.6392, 0.8783, 0.041], ["Si", 0.2203, 0.0201, 0.9983], ["Si", 0.2727, 0.4909, 0.0004], ["Si", 0.7896, 0.9658, 0.9954], ["Si", 0.7042, 0.5121, 0.9972], ["Ge", 0.0119, 0.2317, 0.9951], ["Ge", 0.9839, 0.7367, 0.0015], ["Ge", 0.492, 0.2594, 0.0094], ["Ge", 0.519, 0.7326, 0.0077], ["O", 0.504, 0.8011, 0.8397], ["Al", 0.2682, 0.6578, 0.7776], ["O", 0.1113, 0.9282, 0.5627], ["O", 0.3968, 0.8875, 0.6932], ["Al", 0.1057, 0.1561, 0.4905], ["O", 0.1198, 0.1156, 0.9853], ["O", 0.5249, 0.3771, 0.9065], ["Al", 0.5612, 0.7427, 0.4949], ["O", 0.599, 0.6085, 0.6755], ["Al", 0.8967, 0.1672, 0.6332], ["Ge", 0.753, 0.0985, 0.76], ["O", 0.4803, 0.9514, 0.7759], ["O", 0.2139, 0.4927, 0.5217], ["O", 0.0436, 0.7333, 0.5327], ["Al", 0.3525, 0.8445, 0.9293], ["Al", 0.4571, 0.3227, 0.6418], ["O", 0.044, 0.2554, 0.5266], ["Al", 0.1161, 0.8649, 0.5116], ["Al", 0.466, 0.5771, 0.6468], ["O", 0.7819, 0.0071, 0.9476], ["Al", 0.3166, 0.0702, 0.9071], ["Al", 0.8976, 0.223, 0.8977], ["O", 0.3779, 0.6979, 0.9049], ["Al", 0.1268, 0.4268, 0.749], ["Al", 0.2505, 0.229, 0.7145], ["O", 0.2231, 0.0172, 0.6466], ["O", 0.3105, 0.602, 0.8268], ["O", 0.9321, 0.3296, 0.8541], ["Al", 0.6793, 0.2069, 0.8444], ["O", 0.5664, 0.5, 0.7609], ["Al", 0.7386, 0.3155, 0.6823], ["O", 0.0897, 0.1566, 0.4352], ["Al", 0.1477, 0.6306, 0.6141], ["Ge", 0.5628, 0.4456, 0.8109], ["Al", 0.5109, 0.8629, 0.6535], ["O", 0.4622, 0.3271, 0.815], ["O", 0.3527, 0.9093, 0.5784], ["O", 0.228, 0.9329, 0.7818], ["O", 0.9894, 0.3156, 0.7589], ["O", 0.6446, 0.7266, 0.7643], ["Al", 0.9652, 0.6636, 0.9007], ["O", 0.9654, 0.2593, 0.9436], ["Al", 0.3909, 0.1995, 0.5529], ["Al", 0.8913, 0.4713, 0.6041], ["Al", 0.0567, 0.3159, 0.8187], ["Al", 0.7361, 0.9372, 0.6037], ["O", 0.8026, 0.2091, 0.7212], ["O", 0.8616, 0.8696, 0.5875], ["Al", 0.0771, 0.5744, 0.5286], ["O", 0.9537, 0.8326, 0.8934], ["O", 0.5232, 0.9017, 0.4837], ["Al", 0.1968, 0.5025, 0.8509], ["O", 0.4213, 0.4558, 0.6833], ["O", 0.0071, 0.5313, 0.7326], ["Al", 0.834, 0.9452, 0.9004], ["O", 0.441, 0.4653, 0.6085], ["O", 0.3829, 0.3512, 0.5377], ["O", 0.2022, 0.342, 0.8433], ["Al", 0.5188, 0.7989, 0.7857], ["O", 0.7235, 0.945, 0.744], ["Al", 0.4386, 0.6602, 0.8575], ["O", 0.855, 0.39, 0.5616], ["Al", 0.2291, 0.6411, 0.9178], ["O", 0.0775, 0.1588, 0.8161], ["Ge", 0.3768, 0.3655, 0.9195], ["Al", 0.945, 0.0677, 0.8206], ["O", 0.712, 0.7369, 0.4835], ["O", 0.2496, 0.5399, 0.7425], ["O", 0.11, 0.6066, 0.8814], ["Al", 0.833, 0.4589, 0.843], ["O", 0.2428, 0.3091, 0.7636], ["O", 0.0361, 0.5434, 0.5852], ["O", 0.478, 0.2152, 0.5985], ["O", 0.6178, 0.6219, 0.9835], ["O", 0.6075, 0.1592, 0.7666], ["O", 0.5002, 0.6096, 0.4772], ["O", 0.737, 0.2379, 0.8958], ["O", 0.8633, 0.5748, 0.8755], ["Al", 0.0973, 0.893, 0.8801], ["Al", 0.9661, 0.1656, 0.7256], ["O", 0.9212, 0.0575, 0.7638], ["Al", 0.3145, 0.2857, 0.811], ["Ge", 0.3468, 0.9252, 0.7443], ["O", 0.8835, 0.8582, 0.9934], ["O", 0.8596, 0.3224, 0.6466], ["Al", 0.8864, 0.4371, 0.7455], ["O", 0.5745, 0.2135, 0.9667], ["Al", 0.2981, 0.387, 0.4943], ["O", 0.6686, 0.8323, 0.643], ["O", 0.2222, 0.5883, 0.9688], ["O", 0.983, 0.4844, 0.4929], ["O", 0.6363, 0.1252, 0.4601], ["O", 0.5008, 0.7742, 0.5444], ["O", 0.0471, 0.934, 0.8232], ["O", 0.2416, 0.8189, 0.4838], ["Al", 0.0955, 0.013, 0.683], ["O", 0.38, 0.7579, 0.7621], ["O", 0.3361, 0.1295, 0.8127], ["O", 0.5646, 0.0917, 0.8447], ["O", 0.757, 0.4452, 0.7152], ["O", 0.1223, 0.7132, 0.7834], ["O", 0.3283, 0.2212, 0.9106], ["O", 0.3393, 0.0806, 0.7264], ["O", 0.606, 0.9887, 0.5775], ["Al", 0.3672, 0.0614, 0.6714], ["O", 0.7551, 0.0919, 0.6225], ["O", 0.7922, 0.1337, 0.815], ["O", 0.0892, 0.484, 0.8048], ["O", 0.2422, 0.1439, 0.5669], ["O", 0.7067, 0.909, 0.8742], ["Al", 0.3822, 0.7525, 0.5793], ["O", 0.0909, 0.8964, 0.7179], ["O", 0.2911, 0.4815, 0.8981], ["O", 0.5501, 0.5625, 0.8449], ["O", 0.5074, 0.0237, 0.6491], ["O", 0.0234, 0.1699, 0.6047], ["Al", 0.6458, 0.3154, 0.9333], ["Al", 0.2252, 0.9999, 0.5903], ["Al", 0.9924, 0.618, 0.7796], ["O", 0.9497, 0.0794, 0.6762], ["O", 0.1202, 0.1446, 0.7153], ["O", 0.7314, 0.4234, 0.959], ["Al", 0.6589, 0.576, 0.7265], ["O", 0.4507, 0.7299, 0.6292], ["O", 0.9045, 0.8652, 0.4531], ["Al", 0.1252, 0.2519, 0.5783], ["Al", 0.4888, 0.9485, 0.5406], ["Al", 0.596, 0.1244, 0.6174], ["Al", 0.5595, 0.9385, 0.8674], ["O", 0.9157, 0.7706, 0.7731], ["Ge", 0.271, 0.4884, 0.6905], ["O", 0.2392, 0.2441, 0.481], ["O", 0.278, 0.6332, 0.5786], ["Al", 0.7308, 0.6854, 0.6539], ["O", 0.8589, 0.5208, 0.792], ["O", 0.0627, 0.0008, 0.4872], ["O", 0.9197, 0.0718, 0.8781], ["O", 0.4405, 0.0857, 0.5228], ["O", 0.4337, 0.8157, 0.9735], ["O", 0.7843, 0.6933, 0.707], ["Al", 0.1949, 0.0488, 0.819], ["O", 0.2842, 0.9891, 0.9538], ["O", 0.3639, 0.389, 0.9764], ["O", 0.8296, 0.2849, 0.4771], ["O", 0.3537, 0.2253, 0.6705], ["O", 0.1202, 0.6313, 0.4554], ["Ge", 0.78, 0.8002, 0.7476], ["O", 0.6964, 0.3686, 0.829], ["O", 0.2425, 0.5988, 0.6564], ["O", 0.2076, 0.3715, 0.5973], ["O", 0.9893, 0.664, 0.9536], ["Al", 0.003, 0.8181, 0.5814], ["Al", 0.0726, 0.8616, 0.7702], ["Al", 0.3106, 0.4632, 0.5719], ["O", 0.8091, 0.5847, 0.6257], ["O", 0.606, 0.274, 0.6577], ["Al", 0.915, 0.3487, 0.5156], ["O", 0.1949, 0.8073, 0.9129], ["O", 0.3709, 0.4099, 0.4483], ["O", 0.1707, 0.3712, 0.6962], ["Al", 0.4892, 0.1009, 0.7956], ["O", 0.1995, 0.0173, 0.8738], ["O", 0.4288, 0.958, 0.8975], ["O", 0.0795, 0.7631, 0.6231]]}, "definitions": "The barrier for holes is the channel's valence edge less the insulator's, and that for electrons is the insulator's conduction edge less the channel's. By our own rule, the glass's valence edge passes over one filled level for every 20 anions, which in oxides usually puts it 0.2 to 0.7 eV under the highest, and with nitrogen can put it further. Its conduction edge passes over up to as many empty levels that are spread over fewer than ten atoms.", "run_times": ["r²SCAN and HSE06 on the channel's crystal in our DFT code (8 atoms): 227 s on 16 vCPUs (AMD EPYC).", "melt, quench and vibrations of the glass with PET-MAD, 6 runs (125 atoms): 2,701 to 3,593 s each on 4 vCPUs (AMD EPYC).", "r²SCAN relaxation of the glass in our DFT code, 6 runs (125 atoms): 142 to 636 s each on 16 vCPUs (AMD EPYC, Intel Xeon).", "levels of the glass in our DFT code, once with HSE06 and twice with dielectric-dependent PBE0, 6 runs (125 atoms): 190 to 408 s each on 16 vCPUs (AMD EPYC, Intel Xeon).", "melt and quench of the insulator on the channel with PET-MAD, 10 runs (252 atoms): 618 to 1,650 s each on 16 vCPUs (AMD EPYC, Intel Xeon).", "r²SCAN relaxation of the stack in our DFT code, 10 runs (252 atoms): 193 to 648 s each on 16 vCPUs (AMD EPYC, Intel Xeon)."]}